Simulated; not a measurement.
{"formula": "FePd5", "space_group": "R32", "property": "relaxed structure and formation energy", "method": {"name": "r²SCAN", "program": "dft", "known_error": "On magnetic metals in our tests, it missed measured formation enthalpies by 0.08 eV per atom and volumes by 2% on average. Its competing phases and elements may have used any of our builds. Put on one zero, their energies agreed within 0.13 meV per atom in nine of ten, but about one magnetic run in fifty ended in another state."}, "notes": ["A learned potential took the relaxation's first steps, and DFT finished it. No distortion of lower symmetry was looked for, except any that an order of spins or orbitals brings, so the crystal may be unstable against one.", "The hull is built from a list of measured and predicted phases of these elements, in the same method. Most of those were relaxed by a learned potential and then loosely by DFT, which in a few left the potential's cell as it was.", "In our tests the cohesive energies of 22 transition metals missed by 0.4 eV per atom on average, and a compound carries its elements' errors in proportion.", "The states at the Fermi level are averaged over about 0.1 eV.", "A label such as Pd1 counts that element's sites, in the structure's order.", "The formation energy is relative to ferromagnetic bcc Fe and fcc Pd (ferromagnetic in r²SCAN, unlike the real metal; the moments lower that metal by about 10 meV per Pd atom).", "r²SCAN puts the magnetic metals Cr, Fe and Co too low in energy beside many of their compounds, so one that has been made can seem unstable, most of all where that element is among its competing phases. In our tests, the formation energies of CoSb, Co₂P, Zr₂Co, HfCo₂, FeGe, FeSi and Cr₃Si lay about 0.1 to 0.2 eV per atom above measured ones, but those of Pt's alloys with Cr or Fe (CrPt₃, FePt, FePt₃ and Fe₃Pt) lay about as far below.", "r²SCAN can give a metal moments that are too large, or that the real one lacks, and can choose the wrong order."], "structure": {"cell": {"a": 4.75, "c": 13.456}, "sites": [["Fe", "3a", 0, 0, 0], ["Pd", "6c", 0, 0, 0.334], ["Pd", "9e", 0.3358, 0, 0.5]], "relaxed_in": "r²SCAN", "before_relaxation": {"source": "a calculated one from the Alexandria database", "space_group": "R32", "cell": {"a": 4.794, "c": 13.562}, "sites": [["Fe", "3a", 0, 0, 0], ["Pd", "6c", 0, 0, 0.3341], ["Pd", "9e", 0.3361, 0, 0.5]]}}, "values": {"formation_energy_eV_per_atom": -0.096, "energy_above_hull_meV_per_atom": 39, "cohesive_energy_eV_per_atom": 4.29, "band_gap_eV": 0.0, "states_at_fermi_level_per_eV_per_atom": 0.62, "unenhanced_sommerfeld_coefficient_mJ_per_K2_per_mol_of_atoms": 1.46, "density_g_per_cm3": 11.14, "volume_Å3_per_atom": 14.61, "magnetic_order": "ferromagnetic", "kind_of_order_is_decided_in_this_method": true, "net_moment_μB_per_formula_unit": 5.0, "dimensions_of_bonding": 3, "is_polar": false, "nearest_neighbours_Å": {"Pd–Pd": 2.73, "Fe–Pd": 2.74}, "neighbours": {"Fe": "12 Pd at 2.74 Å [anticuboctahedron]", "Pd1": "3 Fe at 2.74 Å and 9 Pd (6 at 2.74 and 3 at 2.75 Å) [anticuboctahedron]", "Pd2": "10 Pd at 2.73 to 2.76 Å and 2 Fe at 2.74 Å [anticuboctahedron]"}, "lowest_mixture_of_other_formulas": [{"formula": "Fe2Pd7", "space_group": "Fmmm", "share_of_atoms": 0.5, "formation_energy_eV_per_atom": -0.157, "structure_is_by_analogy": true}, {"formula": "FePd8", "space_group": "I4/mmm", "share_of_atoms": 0.5, "formation_energy_eV_per_atom": -0.104, "structure_is_from": "OQMD"}], "energy_above_that_mixture_meV_per_atom": 34}, "notes_on_the_results": {"notes": ["The crystal lies 39 meV per atom above another structure of this formula, one from Alexandria in space group Cmmm. That structure has a formation energy of −0.135 eV per atom and 14.6 Å³ per atom, and is listed with 6 atoms in its primitive cell. On its own mesh of k-points, that structure's gap is zero in r²SCAN."]}, "run_times": {"relaxation_and_ground_state": ["The learned potential PET-OMat, first guess at the structure, which DFT may not use (6 atoms): 8 s on 4 vCPUs (Intel Xeon).", "r²SCAN single point, 7 runs: from 12 s (6 atoms, 100 k-points, spin-polarised) to 63 s (6 atoms, 11×11×11 k-mesh, spin-polarised) on 4 vCPUs (Intel Xeon), summing to 3.4 min.", "r²SCAN single point, 4 runs (spin-polarised): from 12 s (12 atoms, 256 k-points, light settings) to 50 s (12 atoms, 216 k-points, light settings) on 16 vCPUs, summing to 2.5 min.", "r²SCAN relaxation, 2 runs (spin-polarised): 13 s (6 atoms, 448 k-points, 5 steps) and 17 s (12 atoms, 578 k-points, 4 steps) on 16 vCPUs (AMD EPYC).", "r²SCAN single point with band energies (6 atoms, 11×11×11 k-mesh, bands at 288 k-points, spin-polarised): 13 s on 16 vCPUs (AMD EPYC).", "Together these used 66 vCPU-minutes."]}}